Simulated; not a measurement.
{"formula": "La3Cu4P4O2", "space_group": "I4/mmm", "property": "relaxed structure and formation energy", "method": {"name": "r²SCAN", "program": "dft", "known_error": "On compounds other than oxides and halides in our tests, it missed measured formation enthalpies by 0.06 eV per atom and volumes by 1.6% on average. Its competing phases and elements may have used one too. Put on one zero, their energies agreed within 0.13 meV per atom in nine of ten, but about one magnetic run in fifty ended in another state."}, "notes": ["A learned potential took the relaxation's first steps, and DFT finished it. No distortion of lower symmetry was looked for, except any that an order of spins or orbitals brings, so the crystal may be unstable against one.", "The hull is built from a list of measured and predicted phases of these elements, in the same method. Most of those were relaxed by a learned potential and then loosely by DFT, which in a few left the potential's cell as it was.", "In our tests the cohesive energies of 22 transition metals missed by 0.4 eV per atom on average, and a compound carries its elements' errors in proportion.", "The states at the Fermi level are averaged over about 0.1 eV.", "A label such as La1 counts that element's sites, in the structure's order.", "The formation energy is relative to double hcp La, fcc Cu, black P (measured enthalpies usually start from red P or else from white P, which lies higher) and O₂ molecules.", "Our list of phases has no other structure of this formula, so none was compared.", "r²SCAN binds monovalent Cu in oxides too weakly against divalent Cu and the metal, by about 0.1 eV for each Cu atom in our test against measurement. So it makes Cu₂O unstable against CuO and Cu, though the real one is stable."], "structure": {"cell": {"a": 4.042, "c": 26.889}, "sites": [["La", "2a", 0, 0, 0], ["La", "4e", 0, 0, 0.296], ["Cu", "8g", 0, 0.5, 0.0934], ["P", "4e", 0, 0, 0.1369], ["P", "4e", 0, 0, 0.4581], ["O", "4d", 0, 0.5, 0.25]], "relaxed_in": "r²SCAN", "before_relaxation": {"source": "a calculated one from the Materials Project", "space_group": "I4/mmm", "cell": {"a": 4.05, "c": 26.899}, "sites": [["La", "2a", 0, 0, 0], ["La", "4e", 0, 0, 0.296], ["Cu", "8g", 0, 0.5, 0.0939], ["P", "4e", 0, 0, 0.1381], ["P", "4e", 0, 0, 0.458], ["O", "4d", 0, 0.5, 0.25]]}}, "values": {"formation_energy_eV_per_atom": -1.57, "energy_above_hull_meV_per_atom": 0, "cohesive_energy_eV_per_atom": 5.15, "band_gap_eV": 0.0, "states_at_fermi_level_per_eV_per_atom": 0.27, "unenhanced_sommerfeld_coefficient_mJ_per_K2_per_mol_of_atoms": 0.64, "density_g_per_cm3": 6.25, "volume_Å3_per_atom": 16.9, "magnetic_order": "none", "dimensions_of_bonding": 3, "is_polar": false, "nearest_neighbours_Å": {"P–P": 2.25, "Cu–P": 2.34, "La–O": 2.37, "La–P": 3.07}, "neighbours": {"La1": "8 P at 3.07 Å and 8 Cu at 3.22 Å [2 more P at 3.68 Å]", "La2": "4 O at 2.37 Å and 4 P at 3.38 Å", "Cu": "4 P (2 at 2.34 and 2 at 2.45 Å), 4 Cu at 2.86 Å and 2 La at 3.22 Å [CuP₄ tetrahedron, angles 106 to 120°]", "P1": "4 Cu at 2.34 Å and 4 La at 3.38 Å", "P2": "1 P at 2.25 Å, 4 Cu at 2.45 Å and 4 La at 3.07 Å", "O": "4 La at 2.37 Å"}, "shortest_distances_of_other_pairs_Å": {"La–La": 3.78}, "lowest_mixture_of_other_formulas": [{"formula": "La5Cu19P12", "space_group": "Cm", "share_of_atoms": 0.439, "formation_energy_eV_per_atom": -0.617, "structure_is_by_analogy": true}, {"formula": "La2CuP2O", "space_group": "C2/m", "share_of_atoms": 0.408, "formation_energy_eV_per_atom": -1.944, "structure_is_by_analogy": true}, {"formula": "LaPO4", "space_group": "P2_1/c", "share_of_atoms": 0.104, "formation_energy_eV_per_atom": -3.298, "structure_is_from": "the Materials Project"}, {"formula": "La2CuPO2", "space_group": "P6_3/mmc", "share_of_atoms": 0.05, "formation_energy_eV_per_atom": -2.566, "structure_is_from": "our own calculations"}], "energy_above_that_mixture_meV_per_atom": -36}, "notes_on_the_results": {"notes": ["Through its 8 P, La1 shares faces with 4 La, edges with 4 La and 8 Cu, and corners with 16 Cu. Through its 4 P and 4 O, La2 shares faces with 4 La, edges with 4 La and 4 Cu, and corners with 4 La and 8 Cu. Through its 4 P, Cu shares edges with 4 La and 4 Cu, and corners with 8 La and 4 Cu (Cu–P–Cu 111 to 120°).", "The relaxed crystal is itself among the listed phases, one from the Materials Project, and the Materials Project or the COD lists a sample in its space group.", "No lower state came from starting with parallel spins."]}, "run_times": {"relaxation_and_ground_state": ["r²SCAN single point, 5 runs (13 atoms): from 12 s (144 k-points, light settings) to 25 s (400 k-points) on 4 vCPUs (AMD EPYC), summing to 92 s.", "r²SCAN relaxation (13 atoms, 243 k-points, 6 steps): 13 s on 16 vCPUs (AMD EPYC).", "r²SCAN single point with band energies (13 atoms, 200 k-points, bands at 106 k-points): 13 s on 16 vCPUs (AMD EPYC).", "Together these used 13 vCPU-minutes."]}}